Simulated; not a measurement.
{"series": "Ir(C2H4)2(Cp)* + H* → Ir(C2H4)2* + CpH* (CpH is cyclopentadiene, C5H6) (Cp is cyclopentadienyl, C5H5) on Ir(211)", "what_changes": "the layer that covers the face", "about": "These values are gathered from the members' own records, and the series may have further members that aren't given here. A pair of members is compared in the methods that have both. The methods disagree on it if two put it in opposite orders, each by more than any stated margin, and it's otherwise too close to tell if one is within that margin. Signs are counted likewise. A percentage is null where the mean size is within the margin. Agreement between methods doesn't show that they're right.", "quantities": [{"quantity": "the top above the reactants, in eV", "methods_and_checks": ["Plane-wave PAW DFT. rev-vdW-DF2 made the structures and vibrations, from starts that learned potentials proposed, and r²SCAN+rVV10, optB88-vdW and RPBE are single points on those structures. optB88-vdW is close kin to rev-vdW-DF2, so their agreement shows little. RPBE has no dispersion, so it binds large fragments too weakly, to the slab and to each other. A star marks what is adsorbed. Energies are electronic, with no zero-point energy unless they say so. PET-MAD ran with D3 dispersion. A covered cell keeps its whole layer, and no barrier to getting through that is counted. Against 15 barriers of small molecules on Ru, Rh, Ir and NiAl, derived from measurements (three are those of functionals that match molecular beams, one of them RPBE), the mean absolute error was 0.41 eV (46% of the mean size) in rev-vdW-DF2, 0.50 (55%) in r²SCAN+rVV10, 0.35 (39%) in optB88-vdW and 0.16 (18%) in RPBE. On average rev-vdW-DF2 put the 7 from the gas 0.56 eV (77%) too low, the 5 splittings on the surface 0.29 eV (31%) too low and the 3 recombinations 0.28 eV (22%) too high. In rev-vdW-DF2, 29 differences between them of over 0.2 eV (0.87 on average) were 58% off, and 86% had the right sign. So rev-vdW-DF2 missed our pass mark (0.2 eV and 25%, with differences under 50% off and 85% right in sign). RPBE met it. Trends between faces are barely tested. No measured case had a halogen, a precursor or a large ligand, or was on Mo or a silicide. That check is of clean faces. Among spectators only two values were checked, water's binding among O on Ru and CO's barrier to burning among O on Rh (with 0.44 of a layer, against the measured 0.5), and the mean absolute error was 0.18 eV (20% of the mean size) in rev-vdW-DF2, 0.33 (37%) in r²SCAN+rVV10, 0.18 (21%) in optB88-vdW and 0.27 (30%) in RPBE. These are too few for a pass."], "members": [{"member": "none", "note": "On the lowest proposed path DFT couldn't converge this step's saddle, so the barrier is only an estimate, which may be too high or too low.", "r²SCAN+rVV10": 2.04, "optB88-vdW": 1.72, "RPBE": 1.54}, {"member": "H*, 10 in the cell, or 5.5 a nm²", "note": "The Ir–C distance is already 2.72 Å in the minimum before this saddle, which is past what counts as a bond. Its own record lists doubts.", "rev-vdW-DF2": 0.66, "r²SCAN+rVV10": 0.76, "optB88-vdW": 0.63, "RPBE": 0.5}]}]}